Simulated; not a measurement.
{"formula": "CaCo4As12", "space_group": "Im-3", "property": "plasma frequency and Fermi velocity", "method": {"name": "r²SCAN", "program": "The DFT code and BoltzTraP2 26.3.1", "known_error": "In our tests on 28 metals, its plasma frequencies missed the measured ones by 13% in the median and were mostly too high, most of all in the magnets Fe and FeSn, at 1.7 and 2.6 times the measured."}, "notes": ["BoltzTraP2 interpolated the bands from 45 irreducible k-points. The sums over the Fermi surface are at 300 K, without spin–orbit coupling. The plasma frequency is Drude's, unscreened. All electrons are taken to have one mean free path λ, which isn't calculated. Correlations that make electrons heavier are left out.", "These are the figures of the magnetic order that is given, and can change much with that order.", "The remaining notes are on the crystal's structure and ground state.", "r²SCAN puts the magnetic metals Cr, Fe and Co too low in energy beside many of their compounds, so one that has been made can seem unstable, most of all where that element is among its competing phases."], "caution": "The crystal's structure or ground state is in some doubt; see the notes after the results.", "values": {"plasma_frequency_eV": 2.03, "rms_fermi_velocity_1e5_m_per_s": 2.9, "resistivity_times_mean_free_path_1e-16_ohm_m2": 38.8, "spin_polarisation_of_current_percent": 97}, "structure": {"cell": {"a": 8.306}, "sites": [["Ca", "2a", 0, 0, 0], ["Co", "8c", 0.25, 0.25, 0.25], ["As", "24g", 0, 0.1527, 0.344]], "relaxed_in": "r²SCAN", "starting_structure": "a guess, made by putting other elements into a known structure and scaling its cell"}, "ground_state": {"method": "r²SCAN", "program": "dft", "energy_above_hull_meV_per_atom": 60, "magnetic_order": "ferromagnetic"}, "notes_on_the_results": {"notes": ["The mean plasma frequency is 2.01 eV for the majority spin and 0.24 eV for the minority spin, which add in squares. In these sums the two spins have 0.28 and 0.04 states per eV and atom, with root-mean-square velocities of 3.07 and 1.00 × 10⁵ m/s. With one relaxation time, the current's spin polarisation is 97%, in favour of the majority spin.", "The remaining notes are on the crystal's structure and ground state.", "DFT often gives a metal weak moments that the real one lacks, so this one's may not be real."]}, "run_times": {"this_property": ["r²SCAN single point with band energies, 3 runs (17 atoms, 7×7×7 k-mesh, spin-polarised): from 39 s (bands at 23 k-points) to 1.8 min (bands at 320 k-points) on 16 vCPUs (Intel Xeon), summing to 3.1 min.", "BoltzTraP2, band interpolation and Boltzmann transport, 2 runs (17 atoms): 3 s (14 bands, 23 irreducible k-points) and 4 s (13 bands, 45 irreducible k-points) on 4 vCPUs (AMD EPYC).", "Together these used 51 vCPU-minutes."]}}